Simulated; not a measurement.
{"formula": "Rb2PtO2", "space_group": "I4/mmm", "property": "electric field gradients and quadrupole couplings", "method": {"name": "r²SCAN", "program": "dft", "known_error": "In our tests on 74 crystals, none a known magnet or with a U, 83 quadrupole couplings lay typically 10% from the measured ones, but small ones can be far off, and in four salts with nearly degenerate d orbitals Fe's Mössbauer splittings were mostly 1.6 to 3 times too large."}, "notes": ["The gradients are for atoms at rest. Vzz is the tensor's principal value of largest size. A coupling is the size of eQVzz/h, for the isotope's tabulated quadrupole moment Q (Stone, IAEA, INDC(NDS)-0833, 2021).", "Spin–orbit coupling is left out, which can move the gradients at and beside Pt. In our tests it moved some heavy elements' by next to nothing, and Bi's in Bi₂Se₃ by over half.", "The gradients are those of the magnetic state, whose order, uneven filling of the orbitals or slight distortion can give a site a gradient or an asymmetry that the structure's symmetry forbids. Where it makes a site's atoms differ, the largest is given. An NQR line leaves out the hyperfine field of that order, which would split it.", "The remaining notes are on the crystal's structure and ground state.", "With spin–orbit coupling a gap in r²SCAN is usually too narrow, so it needn't be nearer the real one than the gap without.", "The magnetic orders were compared without spin–orbit coupling, which is strong on Pt, and can change which is lowest.", "r²SCAN can choose the wrong magnetic order, or give one to a crystal that really has none."], "caution": "The crystal's structure or ground state is in some doubt; see the notes after the results.", "values": {"sites": {"Rb": {"Vzz_1e21_V_per_m2": 2.01, "asymmetry": 0.01, "Vzz_axis": "along c (towards a neighbouring O)", "isotope": "87Rb", "quadrupole_coupling_size_MHz": 6.49, "highest_NQR_line_MHz": 3.25}, "Pt": {"Vzz_1e21_V_per_m2": null}, "O": {"Vzz_1e21_V_per_m2": -0.26, "asymmetry": 0.02, "isotope": "17O", "quadrupole_coupling_size_MHz": 0.158, "highest_NQR_line_MHz": 0.048}}}, "structure": {"cell": {"a": 4.237, "c": 13.377}, "sites": [["Rb", "4e", 0, 0, 0.3517], ["Pt", "2a", 0, 0, 0], ["O", "4e", 0, 0, 0.1379]], "relaxed_in": "r²SCAN", "starting_structure": "a guess, made by putting other elements into another crystal's structure, and relaxing or resizing it with learned potentials"}, "ground_state": {"method": "r²SCAN", "program": "dft", "energy_above_hull_meV_per_atom": 0, "magnetic_order": "antiferromagnetic"}, "notes_on_the_results": {"notes": ["In 10²¹ V/m², Vzz comes out as −46.3 (asymmetry 0.00) at Pt. That isn't given as a value, since it's what is left of large parts that cancel, on which our codes have disagreed.", "The remaining notes are on the crystal's structure and ground state.", "Learned potentials relaxed some other structures of this formula and put them higher, and DFT didn't calculate them, so one may still be lower.", "Without a U, the gap in r²SCAN of a compound with moments on an open d shell can be several times too narrow."]}, "run_times": {"this_property": ["r²SCAN single point with electric field gradients (10 atoms, 200 k-points, spin-polarised): 59 s on 4 vCPUs (Intel Xeon)."]}}